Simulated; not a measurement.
{"formula": "Sc4AuGeC2", "space_group": "P-6m2", "property": "optical response and colour of a metal", "method": {"name": "r²SCAN", "program": "dft", "known_error": "In our tests on 21 metals, its reflectance near 633 nm missed the measured one by 4 percentage points in the median, but by 19 to 28 in copper, TiN and AuAl₂, and in an earlier test by 38 in VN."}, "notes": ["The spectrum is that of independent particles, without local fields or spin–orbit coupling. The free electrons' damping isn't calculated, but taken as 0.1 eV. The transitions between bands are smeared by 0.1 eV, and their lifetimes, which would smooth peaks and dips, are left out.", "A reflectance is a flat surface's at normal incidence, and the colour is that of its mirror reflection in daylight. They and ε are means over polarisations. The film is free-standing and has that mean ε, and the sunlight is AM1.5G. The sphere is far smaller than the wavelength, and a value for a range is a mean over photon energy.", "These are the figures of the magnetic order that is given, and can change much with that order. The plasma energy and colour can be far off if the moments are false.", "The lowest plasmon is taken as the first energy at which ε₁ rises through zero with an ε₂ under 2, or under 5 if that zero is sharp. The strongest peak of energy loss can lie far higher. Over 8 eV ε₁ often grazes zero, so the plasmon can be many eV wide, and another zero could have counted. Its energy hasn't been tested against measurement."], "caution": "The crystal's structure or ground state is in some doubt; see the notes after the results.", "structure": {"cell": {"a": 3.362, "c": 13.641}, "sites": [["Sc", "2g", 0, 0, 0.3386], ["Sc", "2h", "1/3", "2/3", 0.1599], ["Au", "1a", 0, 0, 0], ["Ge", "1d", "1/3", "2/3", 0.5], ["C", "2i", "2/3", "1/3", 0.2466]], "relaxed_in": "r²SCAN", "starting_structure": "a calculated one from the Open Quantum Materials Database"}, "values": {"unscreened_plasma_energy_of_free_electrons_eV": 3.47, "least_unscreened_plasma_energy_over_polarisations_eV": 0.92, "polarisation_of_plasmon_and_onset": "across c", "lowest_plasmon_eV": 12.69, "interband_onset_eV": null, "reflectance_percent": {"450 nm": 51, "550 nm": 56, "633 nm": 53, "650 nm": 52}, "permittivity_at_633_nm": {"ε1": 6.3, "ε2": 24}, "interband_ε2": {"0.5 eV": 37, "0.75 eV": 18, "1 eV": 6.9, "1.25 eV": 8.1, "1.5 eV": 16, "2 eV": 24, "3 eV": 9.9, "5 eV": 6.2}, "colour_CIELAB": {"L*": 79, "a*": -3, "b*": 5, "C*": 6}, "sunlight_absorbed_by_an_opaque_piece_percent": 49, "daylight_through_a_10_nm_film_percent": 22, "width_of_hyperbolic_range_eV": 0.28, "absorption_of_a_small_sphere_in_water_um2_per_um3": {"400 to 700 nm": 17, "700 to 1350 nm": 5.6}, "mean_interband_ε2_from_800_to_2500_nm": 15}, "ground_state": {"method": "r²SCAN", "program": "dft", "energy_above_hull_meV_per_atom": 55, "magnetic_order": "ferromagnetic", "kind_of_order_is_decided_in_this_method": false}, "notes_on_the_results": {"notes": ["The free electrons' plasma energy is 3.47 eV (4.2 across c and 0.9 along c). The plasmon is given for light polarised across c, where the crystal conducts best. That polarisation's ε₁ first rises through zero at 1.13 eV, but with an ε₂ of 6.8 that is too damped to count as a plasmon. The lowest zero that is sharp, or has little loss, is the plasmon at 12.69 eV.", "Up to 8 eV, the mean ε₂ of the transitions between bands has local peaks of 23 at 1.9 eV and 8.3 at 5.4 eV. For light polarised across c, the ε₂ of the transitions between bands is already over 1 at 0.3 eV, the lowest energy that is looked at, so no onset is given. A clear window, in which it stays under 1 just above the plasmon, is looked for only where the plasmon lies under 5 eV.", "At 633 nm, by axis, ε is 2.8 + 28i across c and 13 + 15i along c. Depending on the polarisation, it reflects 58% across c and 44% along c, a contrast of 13 points by the unrounded values.", "Between 0.5 and 5 eV, a small sphere of it in water absorbs with its most prominent peak at 4.80 eV, where its cross-section for each volume is 62 μm² per μm³ and ε is −0.67 + 6.2i for the polarisation that absorbs most. The sphere's plasmon needs ε₁ near −3.5 and a small ε₂.", "From 0.74 eV to 1.02 eV the crystal is hyperbolic: ε₁ is negative for one polarisation and positive for another, and in both larger in size than ε₂. The loss matters least at 0.92 eV, where ε is −17 + 11i across c and 14 + 8.4i along c. Its lower end is set by the positive ε₁, and just beyond it ε is 11 + 11i along c. Its upper end is set by the negative ε₁, and just beyond it ε is −7.1 + 7.6i across c.", "The remaining notes are on the crystal's structure and ground state.", "The magnetic order is undecided, since a rougher run with opposed spins, which are slight within the atomic spheres, ended near or below parallel spins and wasn't followed up. DFT often gives a metal weak moments that the real one lacks, so this one's may not be real."]}, "run_times": {"this_property": ["r²SCAN single point with independent-particle optics (8 atoms, 900 k-points, 106 bands, k·p interpolation between the k-points, spin-polarised): 2.3 min on 4 vCPUs (AMD EPYC)."]}}